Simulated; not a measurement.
{"formula": "TiRuAs", "space_group": "Ima2", "property": "Bader charges", "method": {"name": "r²SCAN, with Bader's analysis of the density", "program": "our DFT code", "known_error": "In our tests on over 100 crystals, our DFT code's and VASP's mean charges of an element differed by 0.01 e in the median, and by about 0.3 e at most, in perchlorates, where our DFT code's match a calculation with all the electrons."}, "notes": ["Sites are numbered by element in the order of the structure's list, and are given only where an element's atoms differ by 0.05 e or more.", "A Bader charge is not an oxidation state: in a salt it's usually smaller, and in an alloy it also counts how the atoms share the space.", "Our own script averages the atoms' charges, and gives any maximum of the density on a bond between two like atoms of a non-metal or metalloid to those atoms.", "Electrons between the atoms, as in an electride, count as an atom's unless the density has a maximum there.", "The remaining notes are on the crystal's structure and ground state.", "r²SCAN can give a metal moments that are too large, or that the real one lacks, and can choose the wrong order."], "caution": "The crystal's structure or ground state is in some doubt; see the notes after the results.", "values": {"mean_charges_e": {"Ti": 1.44, "Ru": -0.55, "As": -0.9}, "charges_of_unlike_sites_e": {"Ti1": 1.44, "Ti2": 1.47, "Ti3": 1.41, "As1": -0.5, "As2": -1.09}, "mean_basin_volumes_Å3": {"Ti": 10.0, "Ru": 16.9, "As": 17.6}}, "structure": {"cell": {"a": 7.355, "b": 11.182, "c": 6.49}, "sites": [["Ti", "4b", 0.25, 0.0005, 0], ["Ti", "4b", 0.25, 0.1951, 0.3762], ["Ti", "4b", 0.25, 0.7185, 0.8573], ["Ru", "4a", 0, 0, 0.331], ["Ru", "8c", 0.0404, 0.1236, 0.7052], ["As", "4b", 0.25, 0.536, 0.0847], ["As", "8c", 0.0029, 0.1669, 0.0796]], "relaxed_in": "r²SCAN", "starting_structure": "a calculated one from the Materials Project"}, "ground_state": {"method": "r²SCAN", "program": "our DFT code", "energy_above_hull_meV_per_atom": 20, "magnetic_order": "ferromagnetic", "kind_of_order_is_decided_in_this_method": false}, "notes_on_the_results": {"notes": ["The remaining notes are on the crystal's structure and ground state.", "The magnetic order is undecided, since the lowest states are too close to rank with confidence."]}, "run_times": {"this_property": ["Our DFT code, r²SCAN single point with Bader charges (18 atoms, 384 k-points, spin-polarised): 84 s on 16 vCPUs (AMD EPYC)."]}}